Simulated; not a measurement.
{"title": "On bare rutile SnO₂(110), one Sn atom takes 4 hfac", "sort": "removal by an acid", "process": "A model of a step in thermal atomic layer etching. Materials and reagents are varied systematically, so this pair needn't be a known or workable etch.", "surface": "bare rutile SnO₂(110). The reacting atom is one of the top Sn atoms, chosen for its low coordination. It starts with 5 O as neighbours.", "notation": "Each energy is that of its equation's right side less the left, so it's negative where energy is released. What isn't in square brackets is a gas. hfac is hexafluoroacetylacetonate.", "series": [{"series": "On oxides, a metal atom takes 4 hfac", "what_changes": "the surface", "here": "bare rutile SnO₂(110)"}, {"series": "On the (110) face of a rutile dioxide, a metal atom takes 4 hfac", "what_changes": "the compound", "here": "SnO₂"}, {"series": "On bare rutile SnO₂(110), one Sn atom takes 4 of an anionic ligand", "what_changes": "the ligand", "here": "hfac"}, {"series": "On bare rutile SnO₂(110), one Sn atom takes one hfac after another", "what_changes": "their number", "here": 4}, {"series": "On oxides, a metal atom takes as many hfac as its valence", "what_changes": "the surface", "here": "bare rutile SnO₂(110)"}], "method": {"slab": "The slab was cut from the bulk crystal, with 4 trilayers, of which the lowest 2 are held. Its back is bare and relaxed. For this record DFT relaxed all but the 72 held atoms of the slab's 144 (Sn₄₈O₉₆), in a periodic cell of 11.71 by 11.71 Å at 70° (1.29 nm²) that is 32.5 Å high.", "dft": "Plane-wave PAW DFT in our DFT code, with a cutoff of 570 eV (around which the plane waves fade out), the Γ point alone, Gaussian smearing of 0.02 eV and a dipole correction. Each gas is one molecule in a box, at the same cutoff. Structures were converged on r²SCAN+rVV10's own forces, to 0.03 eV/Å unless a doubt says otherwise, by our optimiser, in which a learned potential only chooses the next point. Each energy is then a single point with a search for lower electronic states, magnetic ones included. The values in HSE06-D3(BJ), rev-vdW-DF2, RPBE and ωB97M-V are such single points on r²SCAN+rVV10's structures, and not those methods' own minima or saddles. RPBE has no dispersion term, so can put a state that dispersion binds, as it does a large adsorbed molecule, far too high.", "search": "Each changed surface was searched with the potential PET-MAD-S 1.6, learned from r²SCAN without spin, with D3(BJ) added, in 672 relaxations from random starts, short hot dynamics, ligands placed anew, hops of anions and hops of protons. Only forms in which every ligand is whole and bonded to the reacting atom, and no other metal atom has moved by over 1.6 Å, were counted. Those counts include a deeper search, from new starts and with more moves of anions, for the surface without its Sn atom and with 4 H in its place. Molecules' shapes and spins were searched with the learned potential OrbMol-v2. DFT relaxed the lowest one or few of each, and its own lowest is given. A lower form may exist.", "crystal": "The bulk crystal is SnO₂ in the space group P4_2/mnm, relaxed in r²SCAN+rVV10, with a 4×4×6 mesh of k-points."}, "known_errors": ["This sort missed our check against whether acetylacetone etches oxide powders continuously, a little or not at all, which tests only an order. Over 9 cases, the energy of an atom's whole removal from one flat face in r²SCAN+rVV10 put 7 of 20 like pairs (35%) in the measured order, where the mark was 75% and chance gives 50%. So these energies alone don't tell which oxides an acid etches. No other acid was tested. Split afterwards, 4 of 6 pairs of one valence were right, but only 3 of the other 14. The likely reason is that these energies lack the entropy of the gas that is used up, and so favour a metal that takes more ligands.", "A search with twice the effort and another seed led DFT to a form of one of the changed surfaces over 0.1 eV lower in 11 of 46 repeated cases (by up to 1.33 eV). Those repeats were made without any deeper search. On halides, slabs with 1.5 to 2.1 times the atoms changed 12 cases' energies by 0.076 eV on average (2.1% of their mean size), and by at most 0.22. VASP, on the same structures and where it found the same total moments, changed 26 cases' energies by 0.035 eV on average (1.3% of their mean size), and by at most 0.18. A finer k-mesh changed 24 cases' energies by 0.007 eV on average (0.2% of their mean size), and by at most 0.08.", "With two or more ligands on the atom, one search alone can miss a far lower form. ", "Molecules and crystals passed our check of the changes between like cases, against measured or tabulated enthalpies, which include the vibrations that these energies lack. r²SCAN+rVV10's mean errors, with their shares of the enthalpies' mean size, were 0.17 eV (5%) for 19 sublimations of halides, 0.10 eV (9%) for 13 gaseous dimers and adducts, 0.31 eV (33%) for 9 gas reactions that each exchange two to four F for Cl (half of it from InF₃ alone) and 0.33 eV (35%) for 4 reactions that form gaseous acetylacetonates. In the first two groups its values mostly lie above the enthalpies. On r²SCAN+rVV10's structures the four shares were 4, 8, 50 and 52% in HSE06-D3(BJ); 11, 10, 39 and 46% in rev-vdW-DF2; 43, 42, 41 and 53% in RPBE; 4, 5, 35 and 24% in ωB97M-V.", "Energies are electronic ones, extrapolated to no smearing, with no zero-point, thermal or entropy terms and no spin–orbit coupling. They hold for this slab and coverage, and the slab's size wasn't varied for this case.", "These are differences between minima. No barrier was calculated, nor any decomposition of the ligands, and each gas is the one written molecule, though some would condense or form larger ones."], "doubts": ["Binding on this face changes with the number of layers. On the bare slab, split water is bound about 0.1 eV (6%) more weakly than with five or six."], "values": [{"quantity": "energy of the whole removal from this site", "definition": "[the starting surface] + 4 Hhfac → [the surface without its Sn atom and with 4 H in its place] + Sn(hfac)₄", "eV": {"r²SCAN+rVV10": -2.07, "HSE06-D3(BJ)": -1.33, "rev-vdW-DF2": -1.47, "RPBE": -0.03, "ωB97M-V": -2.0}, "agreement": "The 4 methods with dispersion agree on the sign, and span 0.74 eV, or 36% of r²SCAN+rVV10's value."}, {"quantity": "energy of the whole removal from the bulk crystal", "definition": "[one Sn atom's share of the bulk crystal] + 4 Hhfac → Sn(hfac)₄ + 2 H₂O", "eV": {"r²SCAN+rVV10": 0.43, "HSE06-D3(BJ)": 0.94, "rev-vdW-DF2": 0.56, "RPBE": 1.14, "ωB97M-V": 0.52}, "agreement": "The 4 methods with dispersion agree on the sign, and span 0.51 eV, or 119% of r²SCAN+rVV10's value. RPBE, without dispersion, has the same sign as r²SCAN+rVV10."}], "notes": ["In 144 relaxations, from the site as it was prepared, the potential found no minimum for the Sn atom with 3 hfac on it, or for a state on the way to it. Most often a ligand was no longer bonded to the reacting atom. So the values that need it aren't given.", "In 144 relaxations, from the site as it was prepared, the potential found no minimum for the Sn atom with 4 hfac on it, or for a state on the way to it. Most often a ligand was no longer bonded to the reacting atom. So the values that need it aren't given."], "states": {"about": "All of these are r²SCAN+rVV10's, unless a key names another method. An atom's number is its place in the cell, and a bonded neighbour is any atom within about 1.3 times the sum of the covalent radii. A slab's gap and edges are those of the whole thin slab at its k-points, surface states and underside included, so they aren't the material's own. Where a molecule has no bound empty level, its LUMO is a state of its box. The dipole is the whole cell's, and is positive where its positive end is on top. Numbers differ from state to state. Positions are those of the reacting atom, its ligands and their bonded neighbours, or of the atoms around a vacancy, with the vacuum along +z.", "each": [{"state": "the starting surface", "formula": "Sn₄₈O₉₆", "bonded_neighbours_Å": {"Sn116": "O104 1.98, O127 2.05, O128 2.05, O134 2.05, O133 2.05"}, "bonds_that_tie_it_to_the_surface_Å": {"Sn116": [1.98, 2.05, 2.05, 2.05, 2.05]}, "bader_charges_e": {"Sn116": 2.53}, "gap_eV": {"r²SCAN+rVV10": 1.44, "HSE06-D3(BJ)": 2.43}, "band_edges_from_the_vacuum_eV": {"r²SCAN+rVV10": {"highest_filled": -7.84, "lowest_empty": -6.4}, "HSE06-D3(BJ)": {"highest_filled": -8.65, "lowest_empty": -6.22}}, "dipole_e_Å": -0.02, "positions_Å": "O104 12.41 4.58 15.33; Sn116 12.40 4.58 17.31; O127 10.38 4.69 17.60; O128 13.00 6.52 17.60; O133 11.81 2.64 17.60; O134 14.43 4.48 17.60"}, {"state": "Hhfac", "formula": "C₅H₂O₂F₆", "bonded_neighbours_Å": {"H1": "O14 1.01"}, "bader_charges_e": {"H1": 0.65, "O14": -1.16}}, {"state": "the surface without its Sn atom and with 4 H in its place", "formula": "Sn₄₇H₄O₉₆", "other_starts_relaxed_by_dft_lie_higher_by_eV": [0.1, 0.11, 0.22], "bonded_neighbours_Å": {"H144": "O143 0.96", "H145": "O104 0.98", "H146": "O126 0.97", "H147": "O139 0.97", "O104": "H145 0.98, Sn86 2.09, Sn85 2.10", "O133": "Sn116 1.96, Sn121 1.98", "O132": "Sn115 1.95, Sn120 2.00", "O126": "H146 0.97, Sn115 2.05, Sn123 2.11", "O127": "Sn116 1.94, Sn124 1.98"}, "gap_eV": {"r²SCAN+rVV10": 1.37, "HSE06-D3(BJ)": 2.39}, "dipole_e_Å": 0.41, "positions_Å": "O104 12.41 4.61 15.38; O126 10.22 4.64 17.74; O127 13.12 6.73 17.90; O132 11.77 2.57 17.58; O133 14.47 4.43 17.42; O139 14.33 1.84 18.91; O143 12.99 9.35 18.96; H144 13.34 8.80 19.67; H145 12.82 4.18 16.16; H146 11.17 4.74 17.91; H147 13.92 2.44 19.55"}, {"state": "Sn(hfac)₄", "formula": "SnC₂₀H₄O₈F₂₄", "other_starts_relaxed_by_dft_lie_higher_by_eV": [0.04], "bonded_neighbours_Å": {"Sn1": "8 O at 2.14 to 2.20"}, "bader_charges_e": {"Sn1": 2.7, "O2": -1.19, "O14": -1.18, "O16": -1.2, "O28": -1.19, "O30": -1.19, "O42": -1.2, "O44": -1.19, "O56": -1.18}, "homo_lumo_gap_eV": {"r²SCAN+rVV10": 3.23, "HSE06-D3(BJ)": 4.07}, "positions_Å": "Sn1 10.66 11.38 11.18; O2 10.27 9.64 9.91; C3 10.82 8.51 9.95; C4 10.28 7.56 8.87; F5 8.96 7.41 9.00; F6 10.53 8.08 7.66; F7 10.85 6.35 8.92; C8 11.81 8.06 10.81; C9 12.37 8.88 11.79; C10 13.49 8.32 12.69; F11 14.59 9.05 12.56; F12 13.79 7.05 12.39; F13 13.10 8.36 13.97; O14 12.10 10.08 12.08; H15 12.18 7.06 10.71; O16 9.41 10.00 12.27; C17 8.46 10.18 13.08; C18 8.09 8.90 13.84; F19 7.76 7.93 12.98; F20 7.07 9.09 14.68; F21 9.15 8.48 14.55; C22 7.76 11.35 13.32; C23 8.07 12.51 12.61; C24 7.30 13.80 12.91; F25 6.27 13.61 13.74; F26 6.83 14.34 11.78; F27 8.13 14.69 13.48; O28 8.96 12.66 11.73; H29 6.97 11.36 14.05; O30 11.01 11.95 13.28; C31 11.18 13.09 13.79; C32 11.02 13.08 15.32; F33 11.31 14.26 15.87; F34 9.75 12.77 15.63; F35 11.82 12.16 15.87; C36 11.46 14.29 13.14; C37 11.59 14.31 11.76; C38 11.94 15.63 11.06; F39 10.97 15.95 10.20; F40 13.08 15.50 10.37; F41 12.09 16.65 11.92; O42 11.47 13.35 10.95; H43 11.59 15.19 13.71; O44 12.38 11.27 9.84; C45 12.43 11.57 8.62; C46 13.83 11.32 8.02; F47 14.75 12.02 8.68; F48 14.14 10.02 8.13; F49 13.90 11.66 6.73; C50 11.42 12.04 7.80; C51 10.12 12.24 8.27; C52 9.05 12.76 7.29; F53 8.04 11.88 7.23; F54 9.53 12.93 6.05; F55 8.57 13.93 7.72; O56 9.66 12.07 9.43; H57 11.63 12.24 6.76"}, {"state": "H₂O", "formula": "H₂O", "bonded_neighbours_Å": {"H1": "O2 0.96"}, "bader_charges_e": {"H1": 0.57, "O2": -1.14}}]}, "run_times": ["r²SCAN+rVV10 relaxation in our DFT code, with the learned potential PET-MAD choosing the steps, 8 runs (144 to 147 atoms): 51 to 77 s each on 16 vCPUs (AMD EPYC, AMD EPYC 9R45).", "r²SCAN+rVV10 single point in our DFT code, with a search for lower electronic states, 8 runs (144 to 147 atoms): 75 to 166 s each on 16 vCPUs (AMD EPYC, Intel Xeon, Intel Xeon 6975P-C).", "search for low forms with the learned potential PET-MAD and D3(BJ), 6 runs (144 to 159 atoms): 1,100 to 4,934 s each on 16 vCPUs (AMD EPYC, Intel Xeon).", "search for low forms with the learned potential PET-MAD and D3(BJ) (144 atoms): 1,638 s on 32 vCPUs (Intel Xeon).", "rev-vdW-DF2 single point in our DFT code, with a search for lower electronic states, 3 runs (144 to 147 atoms): 55 to 243 s each on 16 vCPUs (AMD EPYC, Intel Xeon Platinum 8488C).", "RPBE single point in our DFT code, with a search for lower electronic states, 3 runs (144 to 147 atoms): 52 to 105 s each on 16 vCPUs (AMD EPYC, Intel Xeon).", "HSE06-D3(BJ) single point in our DFT code, with a search for lower electronic states, 2 runs (144 to 147 atoms): 14 to 17 s each on one H200.", "ωB97M-V single point in our DFT code, with a search for lower electronic states (144 atoms): 31 s on one H200.", "search for a molecule's low forms with the learned potential OrbMol-v2, 3 runs (3 to 57 atoms): 8 to 545 s each on 8 vCPUs (AMD EPYC).", "r²SCAN+rVV10 relaxation of a molecule in our DFT code, with the learned potential OrbMol-v2 choosing the steps, 4 runs (3 to 57 atoms): 14 to 310 s each on 16 vCPUs (AMD EPYC).", "r²SCAN+rVV10 single point of a molecule in our DFT code, with a search for lower electronic states, 2 runs (15 to 57 atoms): 29 to 273 s each on 16 vCPUs (AMD EPYC, Intel Xeon).", "rev-vdW-DF2 single point of a molecule in our DFT code, with a search for lower electronic states, 2 runs (15 to 57 atoms): 20 to 136 s each on 16 vCPUs (AMD EPYC, Intel Xeon).", "RPBE single point of a molecule in our DFT code, with a search for lower electronic states, 2 runs (15 to 57 atoms): 13 to 41 s each on 16 vCPUs (AMD EPYC).", "HSE06-D3(BJ) single point of a molecule in our DFT code, with a search for lower electronic states (15 atoms): 19 s on one H200.", "ωB97M-V single point of a molecule in our DFT code, with a search for lower electronic states (15 atoms): 22 s on one H200.", "a run of our DFT code that needed more memory, 2 runs (57 atoms): 93 to 430 s each on 16 vCPUs (AMD EPYC, Intel Xeon).", "r²SCAN+rVV10 single point of a molecule in our DFT code, with a search for lower electronic states (57 atoms): 746 s on 32 vCPUs (Intel Xeon).", "HSE06-D3(BJ) single point of a molecule in our DFT code, with a search for lower electronic states (57 atoms): 302 s on 16 vCPUs (AMD EPYC).", "ωB97M-V single point of a molecule in our DFT code, with a search for lower electronic states (57 atoms): 589 s on 32 vCPUs (AMD EPYC 9755).", "HSE06-D3(BJ) single point in our DFT code, with a search for lower electronic states (147 atoms): 492 s on 16 vCPUs (AMD EPYC).", "ωB97M-V single point in our DFT code, with a search for lower electronic states (147 atoms): 3,228 s on 16 vCPUs (AMD EPYC 9755).", "r²SCAN+rVV10 single point of a molecule in our DFT code, with a search for lower electronic states (3 atoms): 32 s on 8 vCPUs (AMD EPYC).", "rev-vdW-DF2 single point of a molecule in our DFT code, with a search for lower electronic states (3 atoms): 18 s on 8 vCPUs (AMD EPYC).", "RPBE single point of a molecule in our DFT code, with a search for lower electronic states (3 atoms): 11 s on 8 vCPUs (AMD EPYC).", "HSE06-D3(BJ) single point of a molecule in our DFT code, with a search for lower electronic states (3 atoms): 20 s on 8 vCPUs (AMD EPYC).", "ωB97M-V single point of a molecule in our DFT code, with a search for lower electronic states (3 atoms): 66 s on 8 vCPUs (AMD EPYC).", "r²SCAN+rVV10 single point of the bulk crystal in our DFT code, with a search for lower electronic states (6 atoms): 5 s on 16 vCPUs (Intel Xeon).", "rev-vdW-DF2 single point of the bulk crystal in our DFT code, with a search for lower electronic states (6 atoms): 6 s on 16 vCPUs (AMD EPYC).", "RPBE single point of the bulk crystal in our DFT code, with a search for lower electronic states (6 atoms): 6 s on 16 vCPUs (AMD EPYC).", "HSE06-D3(BJ) single point of the bulk crystal in our DFT code, with a search for lower electronic states (6 atoms): 55 s on 16 vCPUs (Intel Xeon).", "ωB97M-V single point of the bulk crystal in our DFT code, with a search for lower electronic states (6 atoms): 87 s on 16 vCPUs (AMD EPYC)."]}